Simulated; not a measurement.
{"material": "amorphous Zr₆₀Si₂₇Sr₁₃ oxide", "nominal_atomic_percent": {"O": 65.16, "Si": 9.41, "Sr": 4.53, "Zr": 20.91}, "how_its_cells_were_made": "The learned potential PET-MAD-S 1.6 cooled 6 melts of about 100 atoms (starting temperature 3900 to 4300 K) at 86 to 96 K/ps, with its pressure corrected to DFT's, to 45% of their starting temperature, and then to 300 K in a few ps. VASP, in r²SCAN+rVV10 without spin, then relaxed each glass's atoms and volume at 0 K. Springs kept the hot anions from pairing. So fast a quench leaves more disorder than a real glass has, and the composition may really crystallise or unmix.", "cell": "Number 2 of 6. One cell's values scatter about the glass's.", "atoms_in_the_cell": {"O": 66, "Si": 10, "Sr": 4, "Zr": 21}, "structure": {"method": "A learned potential's quench, last relaxed in r²SCAN+rVV10 by our DFT code.", "cubic_cell_side_angstrom": 10.865, "positions_angstrom": {"O": [[4.38, 10.6, 2.43], [10.57, 1.12, 5.6], [1.5, 10.48, 2.24], [1.77, 10.42, 5.02], [3.15, 7.07, 7.77], [7.54, 9.59, 0.95], [0.39, 10.34, 7.33], [10.64, 9.87, 0.08], [9.04, 7.91, 2.49], [10.79, 3.59, 10.07], [6.46, 8.6, 8.67], [8.24, 3.18, 9.59], [5.48, 5.57, 8.21], [9.84, 1.38, 0.03], [7.09, 6.81, 6.54], [5.72, 4.13, 0.24], [2.01, 2.67, 5.53], [1.07, 5.59, 8.52], [9.63, 0.03, 2.43], [4.8, 5.84, 5.8], [3.15, 9.53, 8.26], [7.28, 10.54, 5.07], [10.7, 6.12, 6.08], [10.07, 9.65, 4.79], [9.08, 4.72, 4.55], [2.25, 5.23, 5.76], [10.72, 3.76, 6.89], [3.44, 7.77, 10.2], [3.97, 2.22, 10.3], [8.02, 10.67, 9.28], [0.11, 2.9, 3.45], [6.9, 5.78, 1.81], [9.14, 8.53, 7.56], [7.17, 6.21, 10.13], [9.5, 5.6, 0.64], [2.83, 10.44, 10.76], [1.35, 5.13, 0.5], [5.7, 7.83, 0.6], [7.08, 4.25, 6.38], [1.57, 1.28, 9.39], [4.35, 3.43, 6.86], [2.07, 3.36, 8.16], [0.93, 8.18, 9.1], [9.18, 7.89, 10.08], [9.46, 5.73, 8.45], [0.7, 7.55, 0.9], [1.14, 8.02, 3.36], [4.61, 9.76, 4.77], [8.11, 2.32, 5.14], [3.45, 4.89, 9.68], [8.82, 3.25, 1.6], [3.96, 5.76, 1.18], [3.04, 1.13, 7.17], [1.42, 2.47, 1.1], [0.73, 5.31, 3.06], [5.68, 0.24, 7.94], [3.22, 7.64, 4.95], [6.49, 4.11, 3.9], [4.4, 1.73, 4.85], [9.91, 1.64, 8.31], [4.56, 2.81, 1.99], [3.37, 8.12, 2.13], [5.33, 10.4, 10.21], [3.57, 5.39, 3.53], [6.5, 1.7, 0.36], [7.28, 0.98, 2.85]], "Si": [[3.53, 2.28, 6.11], [9.69, 2.46, 9.69], [2.56, 8.13, 8.85], [0.31, 10.44, 5.69], [10.7, 5.31, 7.47], [5.17, 2.57, 0.49], [7.75, 3.87, 4.86], [6.48, 10.19, 9.06], [3.39, 6.07, 4.97], [6.11, 5.51, 6.71]], "Sr": [[4.89, 8.56, 6.69], [9.06, 7.4, 4.95], [2.39, 1.75, 3.25], [7.43, 1.96, 7.51]], "Zr": [[8.12, 0.57, 1.04], [10.05, 9.61, 8.92], [10.75, 3.89, 1.69], [8.85, 0.58, 4.26], [5.25, 4.73, 2.45], [4.32, 9.32, 0.81], [2.88, 9.27, 3.75], [7.78, 7.59, 0.93], [4.97, 6.21, 10.37], [0.89, 1.86, 7.35], [0.35, 4.32, 4.86], [3.23, 5.01, 7.69], [5.65, 0.37, 4.0], [2.07, 3.47, 10.17], [2.09, 6.51, 1.99], [7.84, 4.42, 0.36], [10.72, 9.01, 2.2], [3.67, 0.43, 9.04], [7.95, 7.19, 8.44], [0.02, 6.43, 10.19], [1.06, 0.47, 0.43]]}}, "density": {"method": "The volume that VASP's r²SCAN+rVV10 gave after the learned potential's quench.", "known_error": "It was 4% from the measured density (root mean square) in 45 oxide glasses and dense films.", "g_per_cm3": 4.66}, "thermal_conductivity": {"method": "Calculated by the harmonic theory of Allen and Feldman, in r²SCAN+rVV10 without spin, by our plane-wave PAW DFT code. That relaxed the cell's atoms again at its volume, to 0.003 eV/Å, and found its force constants by perturbation theory, at 500 eV and Γ. They were interpolated to 4×4×4 wavevectors, with the long-ranged forces of the Born charges. A mode's diffusivity sums its couplings to the others by the heat flux, and we gave that sum's delta function a Gaussian's standard deviation of 1.2 meV, which is four spacings of the lower half of the modes. The modes have Bose–Einstein statistics, and the structure is frozen at every temperature. Anharmonicity, the long free paths of sound waves, any electrons' heat and a film's interfaces are left out.", "known_error": "It usually reads low, and it failed its check on films. For about 55 bulk oxide glasses at room temperature, it gave a median 0.8 of the measured value, and 0.65 to 1.1 for eight in ten. About a quarter of those were measured as diffusivities, which we multiplied by our own heat capacities. For 19 oxide and nitride films the median was 0.8 too, but that range was 0.5 to 1.6, and it predicted the changes between one laboratory's films no better than assuming none. In–Zn and In–Ga–Zn oxides read 0.45 to 0.75, and no oxide of Hf or Zr could be checked. Other temperatures are nearly unchecked, and the cold values can be much lower still, as Si₃N₄'s was at 100 K.", "at_300_k_w_per_m_k": 0.866, "along_x_y_and_z_at_300_k_w_per_m_k": [0.894, 0.859, 0.845], "by_temperature_w_per_m_k": {"100 K": 0.432, "150 K": 0.604, "200 K": 0.723, "250 K": 0.807, "300 K": 0.866, "400 K": 0.941, "500 K": 0.984, "600 K": 1.01}}, "dielectric_response": {"method": "Perturbation theory in r²SCAN+rVV10 by our DFT code, on a shifted 2×2×2 mesh, with the ions' part from the harmonic modes at Γ. One soft mode can dominate that part in a cell.", "known_error": "These weren't themselves checked against measurements. In 356 oxide cells both constants were a median 2% above those of a method in VASP, whose static constant erred by about 25% against measured oxides. That one was 1.6 to 1.8 times too high for five of nine films with much La or Zr, and only 0.4 to 0.6 of the four highest measured constants, those of Nb₂O₅, SrTa₂O₆, LaLuO₃ and a bismuth borate.", "electronic_dielectric_constant": 3.85, "static_dielectric_constant": 15.8, "mean_born_charges_e": {"O": -2.26, "Si": 3.47, "Sr": 2.66, "Zr": 4.96}}, "run_times": ["r²SCAN+rVV10 relaxation, perturbation theory with a field and Allen–Feldman sums in our DFT code (101 atoms): 478 s on 16 vCPUs (AMD EPYC)."]}